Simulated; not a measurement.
{"formula": "Zn2(SO3)(SO4)", "space_group": "P-1", "property": "Bader charges", "method": {"name": "r²SCAN, with Bader's analysis of the density", "program": "our DFT code", "known_error": "In our tests on over 100 crystals, our DFT code's and VASP's mean charges of an element differed by 0.01 e in the median, and by about 0.3 e at most, in perchlorates, where our DFT code's match a calculation with all the electrons."}, "notes": ["Sites are numbered by element in the order of the structure's list, and are given only where an element's atoms differ by 0.05 e or more.", "A Bader charge is not an oxidation state: in a salt it's usually smaller, and in an alloy it also counts how the atoms share the space.", "Our own script averages the atoms' charges, and gives any maximum of the density on a bond between two like atoms of a non-metal or metalloid to those atoms.", "The remaining notes are on the crystal's structure and ground state.", "The gap in r²SCAN is typically 20 to 30% too narrow, by our tests."], "structure": {"cell": {"a": 5.606, "b": 5.762, "c": 9.116, "alpha": 75.12, "beta": 73.52, "gamma": 84.88}, "sites": [["Zn", "2i", 0.1187, 0.2476, 0.016], ["Zn", "2i", 0.2245, 0.1015, 0.534], ["S", "2i", 0.0064, 0.5241, 0.6906], ["S", "2i", 0.4826, 0.9539, 0.8113], ["O", "2i", 0.0268, 0.796, 0.5985], ["O", "2i", 0.0813, 0.5339, 0.8433], ["O", "2i", 0.2098, 0.9787, 0.9001], ["O", "2i", 0.2267, 0.3972, 0.6024], ["O", "2i", 0.387, 0.832, 0.2092], ["O", "2i", 0.408, 0.2626, 0.1034], ["O", "2i", 0.4747, 0.9124, 0.6554]], "relaxed_in": "r²SCAN", "starting_structure": "a calculated one from the Alexandria database"}, "values": {"mean_charges_e": {"Zn": 1.44, "S": 3.33, "O": -1.36}, "charges_of_unlike_sites_e": {"S1": 2.61, "S2": 4.05, "O1": -1.34, "O2": -1.32, "O3": -1.38, "O4": -1.34, "O5": -1.4, "O6": -1.38, "O7": -1.39}, "mean_basin_volumes_Å3": {"Zn": 10.1, "S": 7.3, "O": 14.5}}, "ground_state": {"method": "r²SCAN", "program": "our DFT code", "energy_above_hull_meV_per_atom": 99, "magnetic_order": "none"}, "run_times": {"this_property": ["Our DFT code, r²SCAN single point with Bader charges (22 atoms, 168 k-points): 25 s on 16 vCPUs (AMD EPYC)."]}}